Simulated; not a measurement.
{"fragment": "Al(EtCp)Cl2", "formula": "AlC7H9Cl2", "abbreviations": {"EtCp": "ethylcyclopentadienyl, C7H9"}, "face": "CoAl(110)", "about": "Part of a network of reactions for the thermal atomic layer deposition of CoAl on itself. The slab was cut from the crystal at rev-vdW-DF2's lattice (a = 2.839 Å), and is 6.2 Å thick, with its lowest 50% of atoms held and Al and Co outermost. It's the face that NiAl and RhAl have lowest in rev-vdW-DF2, and its surface energy is 5% above that of CoAl's own lowest, (210), at the middle of the film's range of chemical potentials. In rev-vdW-DF2's tests of this slab with Cl, CO and an adatom, a finer k-mesh than the energies' moved an energy of adsorption by up to 0.02 eV (0.8%), a wider cell (where the site was the same) by 0.006 eV (0.3%), and more held layers by 0.04 eV (1.9%), where the percentages are of those energies' mean size. The clean slab has no moment in rev-vdW-DF2, but r²SCAN+rVV10 has a magnetic state that is 41 meV an atom lower, which isn't used.", "method": "Plane-wave PAW DFT. rev-vdW-DF2 made the structures and vibrations, from starts that learned potentials proposed, and r²SCAN+rVV10, optB88-vdW and RPBE are single points on those structures. optB88-vdW is close kin to rev-vdW-DF2, so their agreement shows little, and RPBE has no dispersion, so it binds large fragments too weakly. A star marks what is adsorbed. Each fragment is alone in its cell on a clean face, where a film that grows is crowded and rough. Energies are electronic, with no zero-point energy unless they say so. The slab is Al56Co56, with its lowest 56 atoms held, in a cell of 1.60 nm² by 25 Å, with a dipole correction. Its k-mesh is 2×2 shifted for structures and 2×2 shifted for energies, which are extrapolated from a Gaussian smearing of 0.2 eV. Each energy had a search for lower electronic states. rev-vdW-DF2's also tested for a magnet, and the other methods have spin only where it found one. Free molecules and solids were relaxed in rev-vdW-DF2 too, in cells and meshes of their own, and each method has one cutoff for them and the slab. Atoms count as bonded within 1.22 times the sum of their covalent radii plus 0.1 Å, and hollows of different stacking aren't told apart. Wavenumbers are with the slab held still, so by the reduced mass the stretch of a bond to one of its atoms is too low, by up to about half where that atom is much the lighter.", "search": "The learned potential PET-MAD relaxed 112 starts, which were made by docking it at random sites. It then tried 96 changes to the lowest. Another learned potential relaxed 144 more starts. DFT relaxed 2 of the proposed structures.", "known_errors": ["Against 9 binding energies of H, O and small molecules on Ru, Rh and Ir, derived from measurements, the mean absolute error was 0.33 eV (29% of the mean size) in rev-vdW-DF2, 0.49 (43%) in r²SCAN+rVV10, 0.33 (29%) in optB88-vdW and 0.29 (25%) in RPBE. In rev-vdW-DF2, all of them were too strong. RPBE's error is mostly that of NH₃ and two alkanes, which it binds too weakly or not at all. In rev-vdW-DF2, 7 differences between them of over 0.2 eV (0.61 on average) were 25% off, and 100% had the right sign. So rev-vdW-DF2 missed our pass mark (0.2 eV and 25%, with differences under 50% off and 85% right in sign). Trends between faces are barely tested. No measured case had a halogen, a precursor or a large ligand, or was on Mo or a compound.", "In all 26 whole reactions that were checked against tabulated enthalpies (of metal halides, carbonyls and RuO₄), all four methods put the way from the gaseous precursor to the film too far uphill, by a mean 1.6 to 1.9 eV a molecule (47% to 57% of the mean size). Their spread doesn't show this error, and how it's shared among the steps is unknown.", "A random 75 early fragments were searched again, about three times as hard and from another seed. In rev-vdW-DF2 that found a state over 0.1 eV lower (3% of a mean formation energy) in 6 of them, by at most 0.8 eV. The larger ones among them had had about 50 to 65 starts on PET-MAD, where later ones have 112."], "first_starts_that_became_something_else_on_PET-MAD": {"Al(EtCp)Cl* + Cl*": 41, "Al(EtCp)* + 2 Cl*": 18, "Al(cyclo[C(CH2CH3)CHCCHCH])Cl2* + H*": 1}, "adsorption_energy_eV": {"reaction": "Al(EtCp)Cl2(g) → Al(EtCp)Cl2*", "rev-vdW-DF2": -3.25, "r²SCAN+rVV10": -3.68, "optB88-vdW": -3.06, "RPBE": -1.11, "range": "2.57 eV, 93% of their mean size (0.62 eV without RPBE)", "signs": "agree"}, "formation_energy_eV": {"reaction": "Al(solid) + 7 CH4(g) + 2 HCl(g) → Al(EtCp)Cl2* + 10.5 H2(g)", "rev-vdW-DF2": 1.47, "r²SCAN+rVV10": 1.77, "optB88-vdW": 1.42, "RPBE": 4.8, "range": "3.38 eV, 143% of their mean size (0.35 eV without RPBE)", "signs": "agree"}, "desorption": {"about": "Whole, by detailed balance with an ideal gas, assuming that every collision sticks with no barrier, on 15 sites a nm². It may react sooner. The adsorbate's atoms vibrate harmonically on a rigid slab, with imaginary modes and those under 50 cm⁻¹ raised to that, which understates the entropy of what is loosely bound.", "°C": [200, 300, 400], "rev-vdW-DF2_zero_point_change_on_adsorbing_eV": -0.05, "free_energy_of_adsorption_at_10_Pa_eV": {"rev-vdW-DF2": [-1.78, -1.47, -1.16], "r²SCAN+rVV10": [-2.21, -1.9, -1.59], "optB88-vdW": [-1.59, -1.28, -0.98], "RPBE": [0.35, 0.67, 0.97]}, "log10_rate_constant_per_s": {"rev-vdW-DF2": [-15.2, -9.2, -5.0], "r²SCAN+rVV10": [-19.8, -13.0, -8.2], "optB88-vdW": [-13.2, -7.6, -3.6], "RPBE": [7.5, 9.6, 11.0], "range": [27.3, 22.6, 19.2], "range_without_RPBE": [6.6, 5.4, 4.6]}}, "in_rev-vdW-DF2": {"bonded": "Al to 2 Al and 2 Co; C to 1 Co (×2); C to 1 Al and 1 Co (×2); C to 1 Al; Cl to 1 Co", "bonds_to_the_slab_Å": {"Al1–Co(s)": [2.34, 2.85], "Al1–Al(s)": [2.62, 3.12], "C9–Co(s)": [2.1], "C10–Co(s)": [2.1], "C10–Al(s)": [2.42], "C12–Co(s)": [2.07], "C12–Al(s)": [2.49], "C14–Co(s)": [2.09], "C16–Al(s)": [2.27], "Cl18–Co(s)": [2.36]}, "own_bonds_Å": {"C2–C6": 1.53, "C6–C9": 1.52, "C9–C10": 1.45, "C10–C12": 1.5, "C12–C14": 1.45, "Al1–C16": 2.16, "C9–C16": 1.52, "C14–C16": 1.52, "Al1–Cl18": 2.3, "Al1–Cl19": 2.15}, "bader_charge_e": -0.8, "bader_charges_e": {"Al1": 2.11, "C2": 0.03, "C6": 0.05, "C9": -0.14, "C10": -0.29, "C12": -0.24, "C14": -0.2, "C16": -0.71, "Cl18": -0.72, "Cl19": -0.81}, "work_function_eV": {"clean": 5.01, "with_it": 4.86}, "d_band_centre_of_the_bonded_atoms_when_clean_eV": -0.72, "largest_move_of_a_slab_atom_Å": 0.15, "wavenumbers_cm-1": "43 70 85 89 99 114 153 161 179 183 197 215 238 259 317 323 369 399 438 497 553 578 627 724 772 815 846 861 907 931 937 958 976 1013 1028 1034 1093 1164 1169 1239 1259 1291 1294 1330 1357 1409 1441 1449 2859 2886 2918 2946 3012 3015 3020 3034 3051", "poses_and_their_eV_above_it_on_the_structures_mesh": [["Al to 2 Al and 2 Co; C to 1 Co (×2); C to 1 Al and 1 Co (×2); C to 1 Al; Cl to 1 Co", 0.0], ["Al to 2 Al and 2 Co; C to 1 Al and 1 Co (×2); C to 1 Co (×2); C to 1 Al; Cl to 1 Co", 0.07]], "structure_Å": "Al1 0.00 0.00 1.92; C2 3.26 -1.48 4.28; H3 3.50 -2.54 4.49; H4 3.98 -0.86 4.82; H5 2.26 -1.26 4.69; C6 3.33 -1.19 2.78; H7 4.37 -1.32 2.42; H8 3.09 -0.12 2.62; C9 2.41 -2.08 1.96; C10 2.72 -3.49 1.81; H11 3.61 -3.91 2.29; C12 1.44 -4.27 1.81; H13 1.40 -5.23 2.32; C14 0.35 -3.32 1.87; H15 -0.58 -3.60 2.37; C16 0.91 -1.94 2.18; H17 0.70 -1.73 3.25; Cl18 -2.10 -0.88 2.25; Cl19 0.43 1.09 3.72; Al(s) 0.55 -1.64 -0.04; Al(s) -1.77 1.66 -0.05; Co(s) 0.53 0.82 -0.21; Co(s) -1.84 -0.85 -0.09; Co(s) 2.88 -2.50 -0.04; Al(s) 2.89 -4.98 -0.08; Co(s) 0.55 -4.09 -0.06"}, "notes_on_the_results": {"doubts": ["It has a ring that lies on the slab, and holds its Al by only one carbon, so it's well on the way to splitting."]}, "run_times": ["a search for a fragment's poses with the learned potential PET-MAD (131 atoms): 928 s on 16 vCPUs (AMD EPYC).", "relaxations with a learned potential, and not DFT (131 atoms): 33 s on one shared H100.", "rev-vdW-DF2 relaxation of a slab, 3 runs (112 to 131 atoms): 90 to 470 s each on 16 vCPUs (AMD EPYC, Intel Xeon).", "rev-vdW-DF2 single point on a slab, with a search for lower electronic states, 3 runs (112 to 131 atoms): 39 to 1,144 s each on 16 vCPUs (AMD EPYC, Intel Xeon).", "r²SCAN+rVV10 single point on a slab, with a search for lower electronic states, 2 runs (112 to 131 atoms): 181 to 229 s each on 16 vCPUs (AMD EPYC).", "optB88-vdW single point on a slab, with a search for lower electronic states, 2 runs (112 to 131 atoms): 50 to 59 s each on 16 vCPUs (AMD EPYC).", "RPBE single point on a slab, with a search for lower electronic states, 2 runs (112 to 131 atoms): 37 to 89 s each on 16 vCPUs (AMD EPYC, Intel Xeon).", "rev-vdW-DF2 force constants of an adsorbate by finite differences in the DFT code, 4 runs (131 atoms): 516 to 1,817 s each on 16 vCPUs (AMD EPYC, Intel Xeon)."]}